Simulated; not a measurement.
{"title": "Cl• breaking the Si–Si back bond of (*Ge)(*Si)SiCl₂, on Si₀.₅Ge₀.₅(100)-(2×1), with one Cl on each dimer atom (after 1 Cl₂)", "sort": "a radical's attack on a back bond", "process": "chemical etching, by neutral molecules or atoms in a vacuum, with no ions, light or solvent", "equation": "(*Ge)(*Si)SiCl₂ + Cl(g) → (*Ge)SiCl₃ + *Si•", "notation": "A star marks an atom that is bound to the rest of the solid, a dot a dangling bond, and (g) one molecule or atom in the gas.", "surface": "Si₀.₅Ge₀.₅(100)-(2×1), with one Cl on each dimer atom. The surface had already been through (*Ge)(*GeCl)(*Si)SiCl + Cl₂(g) → (*Ge)(*Si)SiCl₂ + *GeCl₂. Each earlier step gave the lowest such product that a search found, whatever its barrier.", "molecules": ["Cl, chlorine atom"], "series": [{"series": "A radical breaks one of a surface atom's bonds (the surface: Si₀.₅Ge₀.₅(100)-(2×1), with one Cl on each dimer atom; the site: 1; the bond: to *Si (a back bond); the atom's end groups: Cl₂; the atom's bonds to the solid: 2; the atom that the radical attacks: the reacting one; the earlier steps: 1 × Cl₂)", "what_changes": "the etchant", "here": "Cl"}, {"series": "A radical breaks one of a surface atom's bonds (the etchant: Cl; the surface: Si₀.₅Ge₀.₅(100)-(2×1), with one Cl on each dimer atom; the site: 1; the atom's end groups: Cl₂; the atom's bonds to the solid: 2; the atom that the radical attacks: the reacting one; the earlier steps: 1 × Cl₂; the kind of bond: one to the solid)", "what_changes": "the bond", "here": "to *Si (a back bond)"}, {"series": "A radical breaks one of a surface atom's bonds (the etchant: Cl; the atom's end groups: Cl₂; the atom's bonds to the solid: 2; the atom that the radical attacks: the reacting one; the earlier steps: 1 × Cl₂; the kind of bond: one to the solid)", "what_changes": "the surface and its site, and where an atom has unlike bonds the one that breaks", "here": "Si₀.₅Ge₀.₅(100)-(2×1), with one Cl on each dimer atom; site 1; (*Ge)(*Si)SiCl₂; bond to *Si (a back bond)"}, {"series": "A radical breaks one of a surface atom's bonds (the etchant: Cl; the surface: Si₀.₅Ge₀.₅(100)-(2×1), with one Cl on each dimer atom; the site: 1; the atom's end groups at first: Cl; the atom that the radical attacks: the reacting one; the kind of bond: one to the solid; the earlier steps' gas: Cl₂)", "what_changes": "the number of earlier steps on that atom, and where an atom has unlike bonds the one that breaks", "here": "1, (*Ge)(*Si)SiCl₂, bond to *Si (a back bond)"}, {"series": "A radical breaks one of a surface atom's bonds (the etchant: X; the surface: Si₀.₅Ge₀.₅(100)-(2×1), with one X on each dimer atom; the site: atom 49, (*Ge)(*Si)SiX₂; the bond: to *Si (a back bond); the atom's end groups: X₂; the atom's bonds to the solid: 2; the atom that the radical attacks: the reacting one; the earlier steps: 1 × X₂)", "what_changes": "the halogen X", "here": "Cl"}], "method": {"slab": "The slab was cut from the bulk crystal, with 7 atomic layers and an H-capped back. The lowest 2 layers and their H are held. For this record DFT relaxed all but the 32 held atoms of the slab's 82 (Ge₂₈Si₂₈H₁₆Cl₁₀), in a periodic cell of 11.07 by 11.07 Å at 90° (1.22 nm²) that is 27.5 Å high.", "dft": "Plane-wave PAW DFT, with a cutoff of 510 eV (around which the plane waves fade out), a 2×2 mesh of k-points shifted from Γ by 0.5 and 0.5 of a step, Gaussian smearing of 0.01 eV and a dipole correction. Each gas is one molecule in a box, at the same cutoff. Structures were converged on r²SCAN+rVV10's own forces, to 0.03 eV/Å unless a doubt says otherwise, by our optimiser, in which a learned potential only chooses the next point. Each energy is then a single point with a search for lower electronic states, magnetic ones included. The values in HSE06-D3(BJ), rev-vdW-DF2 and RPBE are such single points on r²SCAN+rVV10's structures, and not those methods' own minima or saddles. RPBE has no dispersion term, so can put a state that dispersion binds, as it does a large adsorbed molecule, far too high.", "search": "Paths were searched with the potential PET-MAD (PET-MAD-S 1.6, learned from r²SCAN without spin), with D3(BJ) added. From 1 choice of reacting atoms it relaxed 95 poses with the bonds half made, tried to climb from 3 of them to saddles, and drove the bonds from 10 other starts, and found 13 paths, repeats included. The lowest paths, if any, were then tried in DFT. A lower path, or another reaction altogether, may exist. Any barrier between the gas and the path's start wasn't searched for in DFT. Beside those counts, a second search from 21 new starts, with another learned potential, offered DFT no further path. Paths that begin after some other reaction were refused. The lowest product was also sought by a second search, from new starts. Products with no other broken bond were also sought from every side of the bond. DFT also relaxed an adsorbed form that an earlier search had met on this surface, for this step or another. The searches for paths gave DFT none of this step. In a further try DFT led the etchant to the bond along 5 open lines, which PET-MAD had helped to choose. On a line, one of the etchant's atoms was held near points 0.2 Å apart while the rest relaxed roughly, and was then let go. Saddles were sought freely from the humps of any line that ended as asked. Of 5 starts, 4 gave the step's new bonds with no other change, and 1 took the etchant to another atom or bond. On 2 lines of the former, the saddle that was found led elsewhere. The path that is given came from that try.", "clusters": "A value “on a cluster” is the slab's in HSE06-D3(BJ), plus the named method's less HSE06-D3(BJ)'s on H12Cl3Ge2Si4, which is cut from each structure around the reacting atoms, with H on its 12 cut bonds. A gas is its own cluster. Those runs are the DFT code's, all-electron and scalar-relativistic, with the functionals in x2c-TZVPPall with added diffuse functions, and with no counterpoise correction. CCSD(T) is on restricted Hartree–Fock orbitals, with a frozen core and frozen natural orbitals, in x2c-TZVPPall, and MP2 adds the step to x2c-QZVPPall with diffuse functions, without extrapolating. Whatever the cluster leaves out, such as most of a molecule's binding by dispersion, stays the hybrid's.", "zero_point_terms": "They are harmonic, from the vibrations of 9 atoms at and around the reacting bonds, with all the others held.", "warnings": "The optimiser's points go through the program's interface for dynamics, which can warn of a trajectory's energy whenever the search jumps to an unrelated structure. A real change of electronic state at a given structure shows against its single point, and is then listed as a doubt."}, "known_errors": ["For five abstractions of H from silanes and germane by H or Br atoms in the gas, whose measured activation energies are 0.03 to 0.22 eV, r²SCAN+rVV10 and HSE06-D3(BJ) gave no barrier, and CCSD(T) on r²SCAN+rVV10's paths was 67% too low, so all missed our mark. The highest step of one atom's removal didn't predict the measured activation energies of eight whole etches of Si and SiO₂, and missed our mark. Three of those, all by halogens or their atoms, had a stage for which no path to a stable product was found, and the other five were off by 0.8 eV on average (about 80%).", "In a random 44 steps with a whole barrier, a harder search from another seed moved that by a mean 0.04 eV (3%), and lowered no highest saddle by over 0.05 eV, but in two it found only a barrier 0.3 or 0.5 eV (5 or 48%) higher. Of eight with a partial or stray path, it lowered one by 1.05 eV (75% of those barriers' mean). Of 11 with no barrier, it gave a saddle in one. ", "Energies are electronic ones, extrapolated to no smearing, with no zero-point, thermal or entropy terms and no spin–orbit coupling. They hold for this slab and coverage, and the slab's size wasn't varied for this case.", "A surface that earlier steps prepared may not be in its lowest form. "], "doubts": ["Semilocal DFT spreads an unpaired electron too widely, which usually lowers a radical's barriers, and can remove them.", "Spin–orbit coupling is left out. It lowers a free halogen atom more than a bound one, so energies from the gas are too low, slightly for Cl and most for I.", "The alloy is one random arrangement, with each layer half Ge and every dimer Si–Ge, whereas Ge gathers at a real face.", "Some of these results are doubtful; see the notes after them."], "reacting_bonds": {"mechanism_searched": "The radical binds to the reacting Si atom, and the bond parts. An attack on the bond's other atom is another step.", "site_and_mechanism": "directly", "bonds_to_form": ["Si49–Cl83"], "bonds_to_break": ["Si49–Si42"]}, "outcome": "No barrier was found along this path. DFT followed it to the reacted state. It starts 0.19 eV below the reactants apart, with the gas's nearest atom 3.7 Å from one of the surface's. The etchant was led in along one line, and was let go 2.6 Å from the atom at which it was aimed. From any point to a later one the energy rose by no more than 0.03 eV. The gas can also stay whole, as the adsorbed complex, and the barrier from that is unknown. A free etchant may well be drawn to another atom first.", "values": [{"quantity": "barrier from the path's start to its end", "definition": "No saddle was found, in r²SCAN+rVV10. The other methods didn't test that.", "eV": {"r²SCAN+rVV10": 0.0}}, {"quantity": "adsorption energy", "definition": "The energy of the adsorbed complex less that of the reactants apart. It's negative where the gas binds, before it reacts. Only places near the reacting sites were searched.", "eV": {"CCSD(T) on a cluster": -0.22, "HSE06-D3(BJ)": -0.27, "rev-vdW-DF2": -0.46, "RPBE": -0.15, "ωB97M-V on a cluster": -0.24}, "zero_point_term_to_add_eV": {"r²SCAN+rVV10": 0.01}}, {"quantity": "reaction energy", "definition": "The energy of the path's end less that of the reactants apart. It's negative where the step releases energy. The product is the minimum in which this path ends, and may not be the lowest.", "eV": {"r²SCAN+rVV10": -2.56, "CCSD(T) on a cluster": null, "HSE06-D3(BJ)": -2.52, "rev-vdW-DF2": -2.37, "RPBE": -1.81, "ωB97M-V on a cluster": null}, "agreement": "The slab's 3 methods with dispersion agree on the sign, and span 0.19 eV, or 7% of r²SCAN+rVV10's value. RPBE, without dispersion, has the same sign as r²SCAN+rVV10.", "zero_point_term_to_add_eV": {"r²SCAN+rVV10": 0.04}}], "notes": ["A separate search over sites and conformers found no product of this equation alone that lies more than 0.05 eV below this path's.", "CCSD(T) on a cluster gave no energy for the path's end. A closed shell or a doublet on the cluster can't stand for the slab's spin.", "HSE06-D3(BJ)'s values, and those on a cluster that build on them, are less sure, since the program warned of the path's end (dispersion reference change).", "ωB97M-V on a cluster gave no energy for the path's end. A closed shell or a doublet on the cluster can't stand for the slab's spin."], "states": {"about": "All of these are r²SCAN+rVV10's, unless a key names another method. An atom's number is its place in the cell, and a bonded neighbour is any atom within about 1.3 times the sum of the covalent radii, which at a saddle can be a mere contact. Energies count from the surface before the step, with any arriving gas far away. Bader's charges are left out where their basins were doubtful, and on a slab with covalent bonds between like atoms, where their signs can mislead. Löwdin's are on another scale, and are too positive by the electrons that their orbitals miss, as their mean shows. Atoms' moments are Hirshfeld's. A slab's gap and edges are those of the whole thin slab at its k-points, surface states and underside included, so they aren't the material's own. Those points omit Γ, so they can overstate even the slab's gap, and serve only to compare states. The dipole is the whole cell's, and is positive where its positive end is on top.", "in_order": [{"state": "the surface before the step", "is": "a minimum", "lengths_Å": {"Si49–Si42": 2.34}, "bonded_neighbours_Å": {"Si42": "Si49 2.34, Si37 2.35, Si34 2.38, Ge50 2.41", "Si49": "Cl73 2.04, Cl81 2.06, Si42 2.34, Ge41 2.37"}, "loewdin_charges_e": {"Si42": -0.01, "Si49": 0.67, "mean of all atoms": 0.04}, "gap_eV": {"r²SCAN+rVV10": 1.39, "HSE06-D3(BJ)": 1.81}, "band_edges_from_the_vacuum_eV": {"r²SCAN+rVV10": {"highest_filled": -6.28, "lowest_empty": -4.89}, "HSE06-D3(BJ)": {"highest_filled": -6.56, "lowest_empty": -4.75}}, "dipole_e_Å": -0.89}, {"state": "the arriving gas", "is": "an atom of Cl", "bonded_neighbours_Å": {"Cl83": "none"}, "loewdin_charges_e": {"Cl83": 0.01, "mean of all atoms": 0.01}, "moments_muB": {"molecule": 1.0, "Cl83": 1.0}}, {"state": "the adsorbed complex", "is": "a minimum off the path, the lowest that was found with the gas whole, which may lie at another site", "lengths_Å": {"Cl83–Cl78": 2.7, "Cl83–Cl73": 3.42}, "bonded_neighbours_Å": {"Cl73": "Si49 2.03", "Cl78": "Ge54 2.22", "Cl83": "none"}, "loewdin_charges_e": {"Cl73": -0.16, "Cl78": -0.11, "Cl83": -0.18, "mean of all atoms": 0.04}, "moments_muB": {"cell": 1.0, "Cl83": 0.75, "Cl78": 0.16}, "gap_eV": {"r²SCAN+rVV10": 0.36, "HSE06-D3(BJ)": 0.96}, "dipole_e_Å": -1.16}, {"state": "the path's start", "is": "no minimum, but the outer end of the line along which the etchant was led", "energy_eV": -0.19, "lengths_Å": {"Si49–Cl83": 5.15, "Si49–Si42": 2.33}}, {"state": "the path's end", "is": "a minimum", "energy_eV": -2.56, "lengths_Å": {"Si49–Cl83": 2.05, "Si49–Si42": 4.05}, "bonded_neighbours_Å": {"Si42": "Si34 2.33, Si37 2.34, Ge50 2.37", "Si49": "Cl81 2.04, Cl73 2.04, Cl83 2.05, Ge41 2.42", "Cl83": "Si49 2.05"}, "loewdin_charges_e": {"Si42": 0.05, "Si49": 0.91, "Cl83": -0.16, "mean of all atoms": 0.04}, "moments_muB": {"cell": -1.0, "Si42": -0.51}, "gap_eV": {"r²SCAN+rVV10": 0.99, "HSE06-D3(BJ)": 1.3}, "dipole_e_Å": -0.85}]}, "structures": {"about": "Positions in Å of the reacting groups and the atoms that hold them, with the vacuum along +z. The minima and saddles are r²SCAN+rVV10's. The slab is periodic in its plane, so two bonded atoms may be printed a cell apart.", "the path's start": "Si34 5.55 8.34 12.61; Si37 8.30 5.42 12.47; Ge41 4.13 4.13 13.83; Si42 7.00 6.87 13.79; Si49 5.55 5.56 15.07; Ge50 8.81 7.74 15.13; Cl73 4.45 6.83 16.23; Cl81 6.54 4.42 16.46; Cl83 6.98 5.97 20.00", "the path's end": "Si34 5.52 8.32 12.56; Si37 8.28 5.51 12.37; Ge41 4.12 4.10 14.16; Si42 6.96 6.90 13.71; Si49 4.41 5.15 16.32; Ge50 8.73 7.83 15.00; Cl73 2.42 5.42 16.72; Cl81 5.05 4.00 17.87; Cl83 5.23 7.03 16.45"}, "notes_on_the_results": {"doubts": ["The layer is crowded, with a Cl of the reacting atom 3.00 Å from another atom's, and the energies include that strain or its relief.", "A lower electronic state turned up at the path's end, and was relaxed there. The path itself was followed in a higher one."]}, "run_times": ["search for the lowest product with the learned potential PET-MAD and D3(BJ), 2 runs (82 to 83 atoms): 156 to 223 s each on 16 vCPUs (AMD EPYC, Intel Xeon).", "r²SCAN+rVV10 relaxation, with the learned potential PET-MAD choosing the steps, 21 runs (80 to 83 atoms): 36 to 3,291 s each on 16 vCPUs (AMD EPYC, AMD EPYC 9755, Intel Xeon, Intel Xeon Platinum 8488C).", "r²SCAN+rVV10 single point, with a search for lower electronic states, 26 runs (80 to 83 atoms): 71 to 1,407 s each on 16 vCPUs (AMD EPYC, AMD EPYC 9755, Intel Xeon, Intel Xeon 6975P-C).", "r²SCAN+rVV10 relaxation of a molecule in the DFT code, with the learned potential PET-MAD choosing the steps, 2 runs (1 to 2 atoms): 10 to 75 s each on 8 vCPUs (AMD EPYC).", "r²SCAN+rVV10 single point of a molecule in the DFT code, with a search for lower electronic states, 2 runs (1 to 2 atoms): 13 to 127 s each on 8 vCPUs (AMD EPYC).", "relaxations with the learned potential PET-MAD and D3(BJ) (82 atoms): 105 s on 8 vCPUs (AMD EPYC).", "search for the step's paths with the learned potential PET-MAD and D3(BJ), 2 runs (83 atoms): 1,522 to 2,193 s each on 16 vCPUs (AMD EPYC).", "starts for a second search with the learned potential PET-MAD and D3(BJ), 2 runs (83 atoms): 227 to 236 s each on 8 vCPUs (AMD EPYC).", "searches for saddles and their ends with a learned potential, and not DFT, 2 runs (83 atoms): 30 to 133 s each on one shared H100.", "r²SCAN+rVV10 search for saddles and their ends in the DFT code, with the learned potential PET-MAD choosing the steps, 2 runs (83 atoms): 4,232 to 15,521 s each on 16 vCPUs (AMD EPYC 9755, Intel Xeon).", "rev-vdW-DF2 single point of a molecule in the DFT code, with a search for lower electronic states (1 atoms): 102 s on 8 vCPUs (AMD EPYC).", "RPBE single point of a molecule in the DFT code, with a search for lower electronic states (1 atoms): 35 s on 8 vCPUs (AMD EPYC).", "HSE06-D3(BJ) single point of a molecule in the DFT code, with a search for lower electronic states (1 atoms): 33 s on 8 vCPUs (AMD EPYC).", "rev-vdW-DF2 single point, with a search for lower electronic states, 5 runs (82 to 83 atoms): 60 to 174 s each on 16 vCPUs (AMD EPYC, Intel Xeon).", "RPBE single point, with a search for lower electronic states, 5 runs (82 to 83 atoms): 40 to 115 s each on 16 vCPUs (AMD EPYC, Intel Xeon).", "HSE06-D3(BJ) single point, with a search for lower electronic states, 2 runs (82 atoms): 18 s each on one H200.", "HSE06-D3(BJ) single point, with a search for lower electronic states (83 atoms): 795 s on 16 vCPUs (Intel Xeon).", "r²SCAN+rVV10 force constants by finite differences in the DFT code, 11 runs (82 to 83 atoms): 445 to 4,138 s each on 16 vCPUs (AMD EPYC, AMD EPYC 9755, Intel Xeon, Intel Xeon 6975P-C).", "r²SCAN+rVV10 force constants by finite differences in the DFT code (1 atoms): 80 s on 8 vCPUs (AMD EPYC).", "HSE06-D3(BJ) single point, with a search for lower electronic states, 2 runs (83 atoms): 22 to 34 s each on one H100.", "single points on a second search's paths with the learned potential PET-MAD and D3(BJ) (83 atoms): 98 s on 4 vCPUs (AMD EPYC).", "rev-vdW-DF2 single points on 3 structures in the DFT code, with a search for lower electronic states (83 atoms): 821 s on 16 vCPUs (Intel Xeon).", "RPBE single points on 3 structures in the DFT code, with a search for lower electronic states (83 atoms): 539 s on 16 vCPUs (AMD EPYC 9755).", "HSE06-D3(BJ) single points on 3 structures in the DFT code, with a search for lower electronic states (83 atoms): 71 s on one H100.", "single points of a molecule or a capped cluster in HSE06-D3(BJ), ωB97M-V, r²SCAN+rVV10, in a triple-zeta basis, in the DFT code, 6 runs (1 to 21 atoms): 4 to 330 s each on 8 vCPUs (AMD EPYC, AMD EPYC 9755, Intel Xeon).", "CCSD(T) of a molecule or a capped cluster in a triple-zeta basis, with MP2 in a quadruple-zeta one, in the DFT code, 5 runs (20 to 21 atoms): 120 to 3,266 s each on 32 vCPUs (Intel Xeon).", "CCSD(T) of a molecule or a capped cluster in a triple-zeta basis, with MP2 in a quadruple-zeta one, in the DFT code (1 atoms): 3 s on 8 vCPUs (AMD EPYC).", "search for open lines to the bond with the learned potential PET-MAD and D3(BJ) (83 atoms): 967 s on 16 vCPUs (AMD EPYC).", "r²SCAN+rVV10 search for a direct attack in the DFT code, with the learned potential PET-MAD choosing the steps, 5 runs (83 atoms): 2,568 to 9,459 s each on 16 vCPUs (AMD EPYC, Intel Xeon).", "first guesses at the step's saddles with the learned potential PET-MAD and D3(BJ) (83 atoms): 220 s on 16 vCPUs (AMD EPYC).", "relaxations with a learned potential, and not DFT (83 atoms): 54 s on one shared H100.", "checks of the proposed structures with the learned potential PET-MAD and D3(BJ) (83 atoms): 22 s on 8 vCPUs (Intel Xeon).", "search for an intact product with the learned potential PET-MAD and D3(BJ) (83 atoms): 303 s on 16 vCPUs (Intel Xeon).", "rev-vdW-DF2 single points on 2 structures in the DFT code, with a search for lower electronic states (83 atoms): 1,096 s on 16 vCPUs (Intel Xeon).", "RPBE single points on 2 structures in the DFT code, with a search for lower electronic states (83 atoms): 297 s on 16 vCPUs (AMD EPYC).", "HSE06-D3(BJ) single points on 2 structures in the DFT code, with a search for lower electronic states (83 atoms): 67 s on one H100."]}